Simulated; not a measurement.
{"formula": "NaInGa2I4", "space_group": "P2/m", "property": "refractive index and optical absorption", "method": {"name": "r²SCAN+rVV10 by independent particles, moved to HSE06's gap, without excitons, local fields, phonons or spin–orbit coupling", "program": "dft", "known_error": "In our tests on 54 crystals with direct gaps over 1.2 eV, it missed the refractive index measured below the gap by 3% on average, while Abbe numbers were about a quarter too high, and absorption near the edge was often only half the measured."}, "notes": ["If p, d or f levels of I form a band edge, spin–orbit coupling mixes them, which can shrink the spread between polarisations.", "The onsets share the error of HSE06's gap. In our tests on 31 oxides and halides of Zn, Cd, Ga, In, Ge, Sn or Sb, HSE06's gap was nearly always narrower than the measured one, by 0.55 eV on average.", "Coordinates of k are in the reciprocal axes of the conventional cell.", "The remaining notes are on the crystal's structure and ground state.", "The gap of a halide in r²SCAN+rVV10 is typically 25 to 35% too narrow, by our tests."], "caution": "Some of these results are doubtful; see the notes after them.", "structure": {"cell": {"a": 8.051, "b": 4.64, "c": 8.13, "beta": 109.22}, "sites": [["Na", "1a", 0, 0, 0], ["In", "1f", 0, 0.5, 0.5], ["Ga", "1e", 0.5, 0.5, 0], ["Ga", "1g", 0.5, 0, 0.5], ["I", "2m", 0.2584, 0, 0.7644], ["I", "2n", 0.25, 0.5, 0.2389]], "relaxed_in": "r²SCAN+rVV10", "starting_structure": "a calculated one from the Alexandria database"}, "values": {"refractive_index_at_long_wavelengths": 2.59, "electronic_permittivity": 6.69, "refractive_index_at_589_nm": 2.97, "refractive_index_at_589_nm_by_polarisation": {"along a": 2.93, "along b": 2.95, "perpendicular to the ab plane": 3.01}, "birefringence_at_long_wavelengths": 0.034, "birefringence_at_589_nm": 0.079, "abbe_number": null, "onset_of_direct_absorption_at_1_per_μm_eV": 1.75, "onset_above_band_gap_eV": 0.22, "onset_of_direct_absorption_at_10_per_μm_eV": 2.65, "direct_absorption_at_589_nm_per_μm": 3.2, "efficiency_of_an_ideal_solar_cell_0.5_μm_thick_by_direct_absorption_percent": 25.5}, "ground_state": {"method": "r²SCAN+rVV10", "program": "dft", "energy_above_hull_meV_per_atom": 103, "magnetic_order": "none"}, "notes_on_the_results": {"notes": ["Every transition is moved up by 0.30 eV, which makes the least direct gap 1.53 eV, as in HSE06. That is also its band gap.", "The transition across r²SCAN+rVV10's least direct gap, at the zone-boundary point k = (0.5, 0.5, −0.5), is allowed: its Kane energy 2|p|²/m is 1.19 eV, as a mean over polarisations.", "Some polarisation reaches 1 per μm at 1.63 eV, and at 1.80 eV all of them do, a spread of 0.17 eV. The first polarisation lies along b and the last nearly perpendicular to the ab plane, 90° apart.", "Up to 9 eV, the mean ε₂, smoothed by 0.1 eV, has peaks of 12 at 4.8 eV and 5.3 at 7.6 eV.", "Light of 589 nm lies above the direct gap, so the index there is the real part of a complex one, which we haven't tested and which can change fast with the wavelength. The mean index rises by 0.2979 from 656 to 486 nm, for an Abbe number of 6.6, which doesn't count, since the crystal absorbs at or near those wavelengths.", "Sunlight (AM1.5G) offers 28.0 mA/cm² above the band gap of 1.53 eV, of which a film 500 nm thick on a mirror, with no reflection at its front, absorbs 22.6. With only the radiative loss of a perfect absorber with that gap, a film's efficiency would be 25.5%.", "Spin–orbit coupling, which is left out, narrows the least direct gap by 0.06 eV, and may move the onsets by as much."]}, "run_times": {"this_property": ["HSE06 single point with band energies (8 atoms, 54 k-points, bands at 3 k-points): 25 s on 16 vCPUs (Intel Xeon).", "r²SCAN+rVV10 single point with independent-particle optics (8 atoms, 54 k-points, 108 bands, k·p interpolation between the k-points): 93 s on 4 vCPUs (Intel Xeon).", "r²SCAN+rVV10 single point with independent-particle optics (8 atoms, 54 k-points, 1 k-point for the optics, 15 empty bands): 34 s on 4 vCPUs (Intel Xeon).", "Together these used 15 vCPU-minutes."]}}